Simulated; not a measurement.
{"subject": "A step of wet etching: the Si–N bond of Si(NH₂)₂F–NHSiH₃, attacked in water by HF with H₃PO₄, with 3 further water molecules", "context": "The cluster is a free molecule that stands for one site of silicon nitride, with no lattice to hold it. The etchant is met in hot phosphoric acid with a fluoride. Clusters and etchants are crossed systematically, so this needn't be a workable etch, and one step's rate isn't a film's etch rate.", "cluster_smiles": "N[Si:1](N)(F)[NH:2][SiH3]", "etchant_smiles": "[FH:3].OP(O)(O)=O", "numbered_atoms": "1 is the centre, 2 leaves it, and 3 or an atom like it attacks. Protons on N, O, S and halogens are free to move, so the names are of the starting forms.", "total_charge": 0, "method": {"search": "A learned potential (OrbMol-v2), with a correction for the solvent that we fitted to DFT, searched at random for the complexes, intermediates and saddles, with protons passing directly or by way of the other molecules. It kept only paths on which the named etchant breaks the named bond, though a water may bind the centre too, and which leave the cluster's other bonds whole. So an attack by another of the molecules, on another bond or on a capping group may be faster. Most of that search ran on a quicker network that we taught to copy the potential, which then refined the lowest. All structures are closed shells, so no path by way of radicals, or of the solid's own electrons and holes, was searched.", "structures_and_vibrations": "B3LYP-D4 in PySCF, in a C-PCM continuum of water with SMD's radii (but at least 2 Å for metals), then converged the lowest candidates, followed each saddle downhill to both its ends by relaxations in short steps, and gave the vibrations, by differences of its forces. Its basis is def2-SVP on H to F, and def2-TZVP on heavier atoms without the main groups' f functions, with diffuse functions on N, chalcogens and halogens. Every structure, vibration and energy here is from DFT or beyond. ", "energies": "Final energies are single points by PySCF, in the def2-TZVPD basis with density fitting, in SMD's continuum of water at 25 °C, with SMD18's radii for Br and I and at least 2 Å for each metal. Elements past Kr have def2's scalar-relativistic core potentials, and there is no other relativity, no spin–orbit coupling and no counterpoise correction. The second continuum is C-PCM, with 1.2 times the van der Waals radii (1.32 Å for H, and at least 2.4 Å for metals) and no surface tensions. The values in a vacuum are on the same structures. There most ions with two or more negative charges don't bind their last electrons, which only the basis holds in. CCSD(T) is a composite estimate of its basis limit in a vacuum, with ωB97M-V's solvation energy added: Hartree–Fock in quadruple zeta, MP2's correlation extrapolated from triple and quadruple zeta (both by PySCF), and Psi4's DLPNO-CCSD(T) less its local MP2 in triple zeta, with its normal cut-offs, but for a tight one on pairs and looser ones on triples. The bases are jun-cc-pV(n+d)Z for H, B to F and Al to Cl, cc-pwCVnZ for the d block, and aug-cc-pwCVnZ less its highest diffuse shell for the heavier p block, with core potentials from Cu on. The d block's outer cores and the heavier p block's d shells are correlated, and other cores are frozen. On 14 small reactions of ours, the local approximation was 0.014 eV (0.6% of their mean size) from canonical CCSD(T) on average, and at most 0.04 eV (3%), and bound every complex a little too weakly.", "charges_and_bond_orders": "Charges, Wiberg's bond orders (both in intrinsic atomic orbitals) and frontier levels are ωB97M-V's in SMD. Atoms are numbered by their lines in that point's own structure, and angles are in degrees.", "free_energies": "A free energy adds to each method's energy the zero-point and thermal terms of a rigid rotor and harmonic oscillator, with Grimme's free-rotor entropy for soft modes, at 1 mol/L. Each state is the lowest arrangement that was found for it, with no symmetry number or entropy of conformers, so values are for one bond. Changes of conformer and of hydrogen bonds, the moves of protons away from an intermediate's centre or within the reactants' and products' complexes, and a metal's uptake of water are all taken to be fast.", "barriers_and_rates": "The barrier is the largest rise in free energy along the path, from the separate reactants, their complex, or any intermediate that is reached before that rise's top. B3LYP-D4, with estimated thermal terms, judges which minima off the path are so reached. But where such a minimum seemed deep enough to raise the barrier, and its way in lay within about 30 kJ/mol of that top, ωB97M-V at 25 °C settles it for all methods. Every method's barrier is along the path that is lowest by ωB97M-V, which needn't be its own lowest. Rates are Eyring's, with no tunnelling or recrossing. The continuum is that of pure water at 25 °C at every temperature, which is a rough stand-in for a hot or concentrated bath, and its own entropy is counted in the energy. Bringing molecules together costs a gas's entropy here, so a barrier from the separate reactants probably grows too fast with temperature, by roughly 15 kJ/mol in 100 K, and these rates give no reliable activation energy."}, "known_errors": "These calculations missed their check against measurements, in every method. On 31 measured rates of molecules in water, ωB97M-V's barriers are 13 kJ/mol (17%) off on average, which is over a hundredfold in rate. It orders 49 of 53 clearly different pairs of molecules' rates rightly, but its differences are about as far off as the measured ones are large. Against 19 etch rates of Si, Ge and their compounds, each taken as one site's barrier, it's 27 kJ/mol (30%) off, and orders only 16 of 21 clear pairs rightly, so it doesn't predict selectivities. Its 22 activation energies are 30 kJ/mol (51%) too low on average. No molecule tested an oxidation, fluoride's attack on Si, or any bond of Si or Ge but Si–O, and nothing tested HfO₂, ZrO₂, a low-k film or any III–V compound but AlN. For Si–N bonds, ωB97M-V's barriers are 38 kJ/mol (40%) too low on average against six etch rates of silicon nitride, and they wrongly make it faster than silica in dilute HF. In our own tests, three new searches in place of the one, with an earlier and less thorough way of following them up, moved 102 barriers by 4 kJ/mol (6%) on average, 13 of them by over 10, and by at most 26. Converging and vibrating the structures again in a triple-zeta basis on every atom moved 21 smaller cases' barriers by 1.2 kJ/mol (1.4%) on average, and by at most 4. The forces leave out the grid's response. Adding it, on a finer grid, moved 34 structures' free energies by 0.3 kJ/mol on average (0.4% of a typical barrier), and by at most 3.", "separate_reactants": {"about": "The zero of every level is the cluster alone at 1 mol/L, and the etchant together with its waters at 1 mol/L, each in the continuum. That leaves out the coming together of HF and H₃PO₄ from a dilute bath, whose free energy is +3 kJ/mol by ωB97M-V at 1 mol/L, from three waters round each.", "cluster": {"centre": "Si2", "centre's_charge": 1.85, "centre's_neighbours": [{"atoms": "Si2–N5", "group": "NH(Si), which leaves", "length_ang": 1.715, "bond_order": 0.76, "charge": -1.21, "hydrogen_bonds_accepted": 0}, {"atoms": "Si2–N1", "group": "NH₂", "length_ang": 1.704, "bond_order": 0.82, "charge": -1.06, "hydrogen_bonds_accepted": 0, "angle_from_the_leaving_atom": 121}, {"atoms": "Si2–N3", "group": "NH₂", "length_ang": 1.691, "bond_order": 0.86, "charge": -1.05, "hydrogen_bonds_accepted": 0, "angle_from_the_leaving_atom": 106}, {"atoms": "Si2–F4", "group": "F", "length_ang": 1.635, "bond_order": 0.59, "charge": -0.6, "hydrogen_bonds_accepted": 0, "angle_from_the_leaving_atom": 104}], "highest_filled_eV": -9.524, "lowest_empty_eV": 0.815}, "etchant_with_its_waters": {"molecules": "H₃PO₄ + HF + 3 H₂O", "highest_filled_eV": -11.449}}, "mechanism": "associative: the centre takes a new group, and the bond breaks afterwards", "lowest_path_found": [{"point": "the reactants' complex", "molecules": "Si₂H₉N₃F⁺ + H₃PO₄ + F⁻ + 3 H₂O", "free_energy_at_25_C_kJ_per_mol": {"ωB97M-V": 4.5, "PBE0-D3(BJ)": -8.2, "r²SCAN-D4": -7.1, "LC-ωPBE-D3(BJ)": -2.2, "ωB97M-V in C-PCM": 13.1}, "energy_without_thermal_terms_by_ωB97M-V_kJ_per_mol": -67.2, "centre": "Si2", "centre's_charge": 1.9, "centre's_neighbours": [{"atoms": "Si2–N5", "group": "NH(Si), which leaves", "length_ang": 1.675, "bond_order": 0.87, "charge": -1.2, "hydrogen_bonds_accepted": 0}, {"atoms": "Si2–N1", "group": "NH₃", "length_ang": 1.799, "bond_order": 0.59, "charge": -0.83, "hydrogen_bonds_accepted": 0, "angle_from_the_leaving_atom": 112}, {"atoms": "Si2–N3", "group": "NH₂", "length_ang": 1.701, "bond_order": 0.84, "charge": -1.02, "hydrogen_bonds_accepted": 1, "angle_from_the_leaving_atom": 113}, {"atoms": "Si2–F4", "group": "F", "length_ang": 1.609, "bond_order": 0.64, "charge": -0.57, "hydrogen_bonds_accepted": 0, "angle_from_the_leaving_atom": 109}]}, {"point": "saddle 1", "what": "Between the two ends of its descents, Si2–F7 forms.", "unstable_mode_per_cm": "61i", "that_mode_mostly_changes": ["Si2–F7"], "free_energy_at_25_C_kJ_per_mol": {"ωB97M-V": 18.0, "PBE0-D3(BJ)": 8.4, "r²SCAN-D4": 5.7, "LC-ωPBE-D3(BJ)": 13.2, "ωB97M-V in C-PCM": 26.0}, "energy_without_thermal_terms_by_ωB97M-V_kJ_per_mol": -54.7, "centre": "Si2", "centre's_charge": 1.91, "centre's_neighbours": [{"atoms": "Si2–N5", "group": "NH(Si), which leaves", "length_ang": 1.676, "bond_order": 0.87, "charge": -1.21, "hydrogen_bonds_accepted": 0}, {"atoms": "Si2–N1", "group": "NH₃", "length_ang": 1.819, "bond_order": 0.57, "charge": -0.81, "hydrogen_bonds_accepted": 0, "angle_from_the_leaving_atom": 111}, {"atoms": "Si2–N3", "group": "NH₂", "length_ang": 1.711, "bond_order": 0.81, "charge": -1.01, "hydrogen_bonds_accepted": 1, "angle_from_the_leaving_atom": 118}, {"atoms": "Si2–F4", "group": "F", "length_ang": 1.608, "bond_order": 0.65, "charge": -0.57, "hydrogen_bonds_accepted": 0, "angle_from_the_leaving_atom": 110}, {"atoms": "Si2–F7", "group": "F", "length_ang": 3.066, "bond_order": 0.03, "charge": -0.67, "hydrogen_bonds_accepted": 3, "angle_from_the_leaving_atom": 64}]}, {"point": "intermediate 1", "what": "an adduct", "molecules": "Si₂H₉N₃F₂ + H₃PO₄ + 3 H₂O", "free_energy_at_25_C_kJ_per_mol": {"ωB97M-V": -54.7, "PBE0-D3(BJ)": -60.5, "r²SCAN-D4": -67.2, "LC-ωPBE-D3(BJ)": -58.4, "ωB97M-V in C-PCM": -53.5}, "energy_without_thermal_terms_by_ωB97M-V_kJ_per_mol": -129.5, "centre": "Si2", "centre's_charge": 1.87, "centre's_neighbours": [{"atoms": "Si2–N5", "group": "NH(Si), which leaves", "length_ang": 1.714, "bond_order": 0.81, "charge": -1.18, "hydrogen_bonds_accepted": 0}, {"atoms": "Si2–N1", "group": "NH₂", "length_ang": 1.761, "bond_order": 0.71, "charge": -0.96, "hydrogen_bonds_accepted": 1, "angle_from_the_leaving_atom": 128}, {"atoms": "Si2–N3", "group": "NH₃", "length_ang": 1.866, "bond_order": 0.53, "charge": -0.79, "hydrogen_bonds_accepted": 0, "angle_from_the_leaving_atom": 118}, {"atoms": "Si2–F4", "group": "F", "length_ang": 1.71, "bond_order": 0.48, "charge": -0.64, "hydrogen_bonds_accepted": 0, "angle_from_the_leaving_atom": 92}, {"atoms": "Si2–F7", "group": "F", "length_ang": 1.732, "bond_order": 0.46, "charge": -0.62, "hydrogen_bonds_accepted": 1, "angle_from_the_leaving_atom": 93}]}, {"point": "saddle 2", "what": "Between the two ends of its descents, H16 moves from O8 to N1.", "unstable_mode_per_cm": "282i", "that_mode_mostly_changes": ["N1–H16", "O8–H16"], "free_energy_at_25_C_kJ_per_mol": {"ωB97M-V": -55.1, "PBE0-D3(BJ)": -60.7, "r²SCAN-D4": -67.9, "LC-ωPBE-D3(BJ)": -59.1, "ωB97M-V in C-PCM": -49.2}, "energy_without_thermal_terms_by_ωB97M-V_kJ_per_mol": -126.8, "note": "By ωB97M-V, with the thermal terms, it lies under a neighbouring minimum, and so is no barrier from that side.", "centre": "Si2", "centre's_charge": 1.88, "centre's_neighbours": [{"atoms": "Si2–N5", "group": "NH(Si), which leaves", "length_ang": 1.711, "bond_order": 0.82, "charge": -1.18, "hydrogen_bonds_accepted": 0}, {"atoms": "Si2–N1", "group": "NH₂", "length_ang": 1.768, "bond_order": 0.7, "charge": -0.94, "hydrogen_bonds_accepted": 1, "angle_from_the_leaving_atom": 128}, {"atoms": "Si2–N3", "group": "NH₃", "length_ang": 1.87, "bond_order": 0.52, "charge": -0.78, "hydrogen_bonds_accepted": 0, "angle_from_the_leaving_atom": 118}, {"atoms": "Si2–F4", "group": "F", "length_ang": 1.707, "bond_order": 0.48, "charge": -0.64, "hydrogen_bonds_accepted": 0, "angle_from_the_leaving_atom": 92}, {"atoms": "Si2–F7", "group": "F", "length_ang": 1.729, "bond_order": 0.47, "charge": -0.62, "hydrogen_bonds_accepted": 1, "angle_from_the_leaving_atom": 93}], "other_changing_bonds": [{"atoms": "N1–H16", "length_ang": 1.435, "bond_order": 0.3}, {"atoms": "O8–H16", "length_ang": 1.112, "bond_order": 0.53}]}, {"point": "intermediate 2", "what": "an adduct", "molecules": "Si₂H₁₀N₃F₂⁺ + H₂PO₄⁻ + 3 H₂O", "free_energy_at_25_C_kJ_per_mol": {"ωB97M-V": -69.4, "PBE0-D3(BJ)": -73.6, "r²SCAN-D4": -78.3, "LC-ωPBE-D3(BJ)": -73.8, "ωB97M-V in C-PCM": -61.5}, "energy_without_thermal_terms_by_ωB97M-V_kJ_per_mol": -149.6, "centre": "Si2", "centre's_charge": 1.91, "centre's_neighbours": [{"atoms": "Si2–N5", "group": "NH(Si), which leaves", "length_ang": 1.699, "bond_order": 0.85, "charge": -1.18, "hydrogen_bonds_accepted": 0}, {"atoms": "Si2–N1", "group": "NH₃", "length_ang": 1.846, "bond_order": 0.56, "charge": -0.8, "hydrogen_bonds_accepted": 0, "angle_from_the_leaving_atom": 122}, {"atoms": "Si2–N3", "group": "NH₃", "length_ang": 1.846, "bond_order": 0.56, "charge": -0.8, "hydrogen_bonds_accepted": 0, "angle_from_the_leaving_atom": 122}, {"atoms": "Si2–F4", "group": "F", "length_ang": 1.692, "bond_order": 0.5, "charge": -0.63, "hydrogen_bonds_accepted": 0, "angle_from_the_leaving_atom": 94}, {"atoms": "Si2–F7", "group": "F", "length_ang": 1.708, "bond_order": 0.49, "charge": -0.62, "hydrogen_bonds_accepted": 1, "angle_from_the_leaving_atom": 95}]}, {"point": "saddle 3", "what": "Between the two ends of its descents, Si2–O13 forms.", "unstable_mode_per_cm": "77i", "that_mode_mostly_changes": ["Si2–O13"], "free_energy_at_25_C_kJ_per_mol": {"ωB97M-V": -48.7, "PBE0-D3(BJ)": -40.7, "r²SCAN-D4": -49.1, "LC-ωPBE-D3(BJ)": -48.6, "ωB97M-V in C-PCM": -33.9}, "energy_without_thermal_terms_by_ωB97M-V_kJ_per_mol": -133.5, "centre": "Si2", "centre's_charge": 1.87, "centre's_neighbours": [{"atoms": "Si2–N5", "group": "NH(Si), which leaves", "length_ang": 1.718, "bond_order": 0.76, "charge": -1.2, "hydrogen_bonds_accepted": 0}, {"atoms": "Si2–N1", "group": "NH₃", "length_ang": 1.908, "bond_order": 0.51, "charge": -0.78, "hydrogen_bonds_accepted": 0, "angle_from_the_leaving_atom": 96}, {"atoms": "Si2–N3", "group": "NH₃", "length_ang": 1.896, "bond_order": 0.51, "charge": -0.77, "hydrogen_bonds_accepted": 0, "angle_from_the_leaving_atom": 105}, {"atoms": "Si2–F4", "group": "F", "length_ang": 1.673, "bond_order": 0.54, "charge": -0.61, "hydrogen_bonds_accepted": 0, "angle_from_the_leaving_atom": 97}, {"atoms": "Si2–F7", "group": "F", "length_ang": 1.655, "bond_order": 0.58, "charge": -0.6, "hydrogen_bonds_accepted": 0, "angle_from_the_leaving_atom": 110}, {"atoms": "Si2–O13", "group": "OH₂", "length_ang": 2.662, "bond_order": 0.11, "charge": -0.78, "hydrogen_bonds_accepted": 0, "angle_from_the_leaving_atom": 177}]}, {"point": "intermediate 3", "what": "an adduct", "molecules": "Si₂H₁₂N₃OF₂⁺ + H₂PO₄⁻ + 2 H₂O", "free_energy_at_25_C_kJ_per_mol": {"ωB97M-V": -82.6, "PBE0-D3(BJ)": -80.6, "r²SCAN-D4": -90.1, "LC-ωPBE-D3(BJ)": -89.9, "ωB97M-V in C-PCM": -64.7}, "energy_without_thermal_terms_by_ωB97M-V_kJ_per_mol": -171.9, "centre": "Si2", "centre's_charge": 1.85, "centre's_neighbours": [{"atoms": "Si2–N5", "group": "NH(Si), which leaves", "length_ang": 1.8, "bond_order": 0.64, "charge": -1.17, "hydrogen_bonds_accepted": 1}, {"atoms": "Si2–N1", "group": "NH₃", "length_ang": 1.945, "bond_order": 0.46, "charge": -0.75, "hydrogen_bonds_accepted": 0, "angle_from_the_leaving_atom": 92}, {"atoms": "Si2–N3", "group": "NH₃", "length_ang": 1.923, "bond_order": 0.48, "charge": -0.76, "hydrogen_bonds_accepted": 0, "angle_from_the_leaving_atom": 94}, {"atoms": "Si2–F4", "group": "F", "length_ang": 1.687, "bond_order": 0.51, "charge": -0.62, "hydrogen_bonds_accepted": 0, "angle_from_the_leaving_atom": 94}, {"atoms": "Si2–F7", "group": "F", "length_ang": 1.698, "bond_order": 0.51, "charge": -0.64, "hydrogen_bonds_accepted": 0, "angle_from_the_leaving_atom": 174}, {"atoms": "Si2–O13", "group": "OH₂", "length_ang": 1.865, "bond_order": 0.43, "charge": -0.71, "hydrogen_bonds_accepted": 0, "angle_from_the_leaving_atom": 88}]}, {"point": "saddle 4", "what": "Between the two ends of its descents, H19 moves from O12 to N5 and H28 moves from O13 to O8.", "unstable_mode_per_cm": "139i", "that_mode_mostly_changes": ["N5–H19"], "free_energy_at_25_C_kJ_per_mol": {"ωB97M-V": -72.2, "PBE0-D3(BJ)": -66.2, "r²SCAN-D4": -75.1, "LC-ωPBE-D3(BJ)": -76.8, "ωB97M-V in C-PCM": -59.8}, "energy_without_thermal_terms_by_ωB97M-V_kJ_per_mol": -151.7, "centre": "Si2", "centre's_charge": 1.85, "centre's_neighbours": [{"atoms": "Si2–N5", "group": "NH(Si), which leaves", "length_ang": 1.778, "bond_order": 0.64, "charge": -1.2, "hydrogen_bonds_accepted": 0}, {"atoms": "Si2–N1", "group": "NH₃", "length_ang": 1.946, "bond_order": 0.45, "charge": -0.76, "hydrogen_bonds_accepted": 0, "angle_from_the_leaving_atom": 93}, {"atoms": "Si2–N3", "group": "NH₃", "length_ang": 1.955, "bond_order": 0.44, "charge": -0.75, "hydrogen_bonds_accepted": 0, "angle_from_the_leaving_atom": 93}, {"atoms": "Si2–F4", "group": "F", "length_ang": 1.715, "bond_order": 0.48, "charge": -0.64, "hydrogen_bonds_accepted": 0, "angle_from_the_leaving_atom": 91}, {"atoms": "Si2–F7", "group": "F", "length_ang": 1.723, "bond_order": 0.49, "charge": -0.65, "hydrogen_bonds_accepted": 0, "angle_from_the_leaving_atom": 180}, {"atoms": "Si2–O13", "group": "OH", "length_ang": 1.774, "bond_order": 0.53, "charge": -0.84, "hydrogen_bonds_accepted": 1, "angle_from_the_leaving_atom": 92}], "other_changing_bonds": [{"atoms": "N5–H19", "length_ang": 3.149, "bond_order": 0}, {"atoms": "O8–H28", "length_ang": 1.076, "bond_order": 0.57}, {"atoms": "O13–H28", "length_ang": 1.389, "bond_order": 0.26}]}, {"point": "intermediate 4", "what": "an adduct", "molecules": "Si₂H₁₂N₃OF₂⁺ + H₂PO₄⁻ + 2 H₂O", "free_energy_at_25_C_kJ_per_mol": {"ωB97M-V": -118.2, "PBE0-D3(BJ)": -114.3, "r²SCAN-D4": -123.1, "LC-ωPBE-D3(BJ)": -124.0, "ωB97M-V in C-PCM": -100.2}, "energy_without_thermal_terms_by_ωB97M-V_kJ_per_mol": -222.6, "centre": "Si2", "centre's_charge": 1.86, "centre's_neighbours": [{"atoms": "Si2–N5", "group": "NH₂(Si), which leaves", "length_ang": 1.93, "bond_order": 0.48, "charge": -0.95, "hydrogen_bonds_accepted": 0}, {"atoms": "Si2–N1", "group": "NH₃", "length_ang": 1.932, "bond_order": 0.48, "charge": -0.76, "hydrogen_bonds_accepted": 0, "angle_from_the_leaving_atom": 91}, {"atoms": "Si2–N3", "group": "NH₃", "length_ang": 1.926, "bond_order": 0.48, "charge": -0.76, "hydrogen_bonds_accepted": 0, "angle_from_the_leaving_atom": 89}, {"atoms": "Si2–F4", "group": "F", "length_ang": 1.699, "bond_order": 0.5, "charge": -0.62, "hydrogen_bonds_accepted": 0, "angle_from_the_leaving_atom": 88}, {"atoms": "Si2–F7", "group": "F", "length_ang": 1.685, "bond_order": 0.53, "charge": -0.63, "hydrogen_bonds_accepted": 0, "angle_from_the_leaving_atom": 179}, {"atoms": "Si2–O13", "group": "OH", "length_ang": 1.747, "bond_order": 0.57, "charge": -0.86, "hydrogen_bonds_accepted": 2, "angle_from_the_leaving_atom": 88}]}, {"point": "saddle 5", "what": "Between the two ends of its descents, Si2–N5 breaks.", "unstable_mode_per_cm": "72i", "that_mode_mostly_changes": ["Si2–N5"], "free_energy_at_25_C_kJ_per_mol": {"ωB97M-V": -80.1, "PBE0-D3(BJ)": -74.6, "r²SCAN-D4": -87.7, "LC-ωPBE-D3(BJ)": -79.1, "ωB97M-V in C-PCM": -65.1}, "energy_without_thermal_terms_by_ωB97M-V_kJ_per_mol": -170.3, "centre": "Si2", "centre's_charge": 1.94, "centre's_neighbours": [{"atoms": "Si2–N5", "group": "NH₂(Si), which leaves", "length_ang": 3.012, "bond_order": 0.07, "charge": -1.02, "hydrogen_bonds_accepted": 0}, {"atoms": "Si2–N1", "group": "NH₃", "length_ang": 1.915, "bond_order": 0.49, "charge": -0.76, "hydrogen_bonds_accepted": 0, "angle_from_the_leaving_atom": 82}, {"atoms": "Si2–N3", "group": "NH₃", "length_ang": 1.9, "bond_order": 0.5, "charge": -0.76, "hydrogen_bonds_accepted": 0, "angle_from_the_leaving_atom": 94}, {"atoms": "Si2–F4", "group": "F", "length_ang": 1.638, "bond_order": 0.58, "charge": -0.59, "hydrogen_bonds_accepted": 0, "angle_from_the_leaving_atom": 71}, {"atoms": "Si2–F7", "group": "F", "length_ang": 1.63, "bond_order": 0.59, "charge": -0.6, "hydrogen_bonds_accepted": 0, "angle_from_the_leaving_atom": 172}, {"atoms": "Si2–O13", "group": "OH", "length_ang": 1.643, "bond_order": 0.75, "charge": -0.89, "hydrogen_bonds_accepted": 1, "angle_from_the_leaving_atom": 74}]}, {"point": "the products' complex", "molecules": "SiH₇N₂OF₂⁺ + HPO₄²⁻ + SiH₆N⁺ + 2 H₂O", "free_energy_at_25_C_kJ_per_mol": {"ωB97M-V": -97.9, "PBE0-D3(BJ)": -102.5, "r²SCAN-D4": -114.4, "LC-ωPBE-D3(BJ)": -103.9, "ωB97M-V in C-PCM": -80.9}, "energy_without_thermal_terms_by_ωB97M-V_kJ_per_mol": -189.8, "centre": "Si2", "centre's_charge": 1.96, "centre's_neighbours": [{"atoms": "Si2–N5", "group": "NH₃(Si), which leaves", "length_ang": 4.917, "bond_order": 0, "charge": -0.81, "hydrogen_bonds_accepted": 0}, {"atoms": "Si2–N1", "group": "NH₃", "length_ang": 1.926, "bond_order": 0.47, "charge": -0.77, "hydrogen_bonds_accepted": 0}, {"atoms": "Si2–N3", "group": "NH₃", "length_ang": 1.899, "bond_order": 0.51, "charge": -0.78, "hydrogen_bonds_accepted": 0}, {"atoms": "Si2–F4", "group": "F", "length_ang": 1.633, "bond_order": 0.59, "charge": -0.6, "hydrogen_bonds_accepted": 0}, {"atoms": "Si2–F7", "group": "F", "length_ang": 1.632, "bond_order": 0.59, "charge": -0.6, "hydrogen_bonds_accepted": 0}, {"atoms": "Si2–O13", "group": "OH", "length_ang": 1.618, "bond_order": 0.81, "charge": -0.95, "hydrogen_bonds_accepted": 0}]}], "net_reaction": {"about": "That bond's reaction with the neutral reagent, between separate molecules in the continuum with no explicit water, each at 1 mol/L but for water, which is pure. Against eight measured equilibria, ωB97M-V's net reactions are 28 kJ/mol (109%) too favourable for the four in which HF replaces a borate's OH, and 6 (47%) off on average for the rest. Against the NBS tables (Wagman et al., J. Phys. Chem. Ref. Data 11, Suppl. 2, 1982), ωB97M-V in SMD hydrates a lone HF 14 kJ/mol (43%) too weakly, and a water 4 kJ/mol (16%) too strongly, which by itself makes the side with HF too high.", "smiles": "F + N[Si](N)(F)N[SiH3] >> N[SiH3] + N[Si](N)(F)F", "free_energy_at_25_C_kJ_per_mol": {"ωB97M-V": -77.1, "PBE0-D3(BJ)": -72.6, "r²SCAN-D4": -81.5, "LC-ωPBE-D3(BJ)": -72.2, "CCSD(T)": -76.4, "ωB97M-V in C-PCM": -78.3}, "energy_without_thermal_terms_by_ωB97M-V_kJ_per_mol": -70.9}, "other_saddles_or_held_points": {"about": "These are the structures' own B3LYP-D4 energies, with no thermal terms, above the reactants' complex. None is on the paths above.", "list": [{"between": ["intermediate 3", "an adduct"], "is_a_saddle": true, "energy_kJ_per_mol": -53.6, "changing_bonds_ang": ["O–H 1.20", "O–H 1.21"]}, {"between": ["the reactants' complex", "intermediate 2"], "is_a_saddle": true, "energy_kJ_per_mol": 29.8, "changing_bonds_ang": ["Si–F 3.20"]}]}, "starts_in_the_search": 8927, "series": ["Si–NHSiH₃, with NH₂ or F on the centre, in which what changes is the number of F groups on the centre", "Si(NH₂)₂F–NHSiH₃ with each etchant"], "structures_ang": {"the separate cluster": ["N 1.978 -0.869 -0.623", "Si 0.960 0.347 0.002", "N 0.680 -0.005 1.632", "F 1.819 1.703 -0.305", "N -0.572 0.676 -0.695", "Si -2.114 -0.007 -0.296", "H 1.685 -1.843 -0.571", "H 2.507 -0.700 -1.476", "H 1.382 -0.459 2.212", "H -0.009 0.494 2.191", "H -0.570 1.290 -1.511", "H -3.070 0.368 -1.366", "H -2.635 0.493 1.004", "H -2.042 -1.488 -0.196"], "the reactants' complex": ["N -1.193 -0.305 -1.923", "Si -2.013 0.479 -0.527", "N -2.820 -0.777 0.288", "F -2.969 1.541 -1.267", "N -0.940 1.302 0.462", "Si -0.297 2.922 0.418", "F 0.690 -1.930 -1.073", "O 0.911 -2.798 1.196", "P 0.164 -2.130 2.396", "O 0.430 -0.577 2.318", "O -1.395 -2.249 2.173", "O 0.538 -2.771 3.677", "O 2.385 0.048 -1.180", "O 2.679 0.330 1.512", "O 0.769 1.393 -2.989", "H -1.833 -0.736 -2.603", "H -0.506 -1.051 -1.597", "H -3.260 -1.505 -0.281", "H -3.474 -0.495 1.023", "H -0.523 0.699 1.186", "H -0.915 3.624 -0.730", "H -0.614 3.641 1.676", "H 1.175 2.895 0.255", "H 3.208 -0.243 -1.601", "H 0.782 -2.405 0.238", "H -0.595 0.389 -2.440", "H -1.803 -1.720 1.424", "H 1.790 -0.753 -1.173", "H 2.642 0.251 0.523", "H 1.369 -0.267 2.033", "H 3.439 -0.206 1.787", "H 0.740 2.352 -2.853", "H 1.437 1.052 -2.348"], "saddle 1": ["N -0.753 1.380 0.515", "Si -1.954 0.405 -0.442", "N -2.518 -0.856 0.567", "F -3.120 1.499 -0.619", "N -1.336 -0.010 -1.943", "Si -1.324 0.803 -3.482", "F 0.251 -1.725 -0.441", "O 0.641 -2.493 1.802", "P 0.283 -1.496 2.947", "O 0.799 -0.067 2.489", "O -1.284 -1.301 2.986", "O 0.784 -1.940 4.267", "O 2.247 -0.210 -1.057", "O 3.143 0.149 1.468", "O 1.204 2.311 -1.227", "H -0.048 1.850 -0.116", "H -0.196 0.812 1.188", "H -2.400 -1.798 0.188", "H -3.485 -0.755 0.889", "H -0.730 -0.838 -1.864", "H -1.823 2.182 -3.280", "H 0.058 0.829 -4.018", "H -2.193 0.113 -4.468", "H 2.777 -0.625 -1.754", "H 0.460 -2.159 0.802", "H -1.203 2.117 1.076", "H -1.722 -1.104 2.097", "H 1.484 -0.832 -0.874", "H 2.945 -0.017 0.509", "H 1.760 -0.019 2.135", "H 3.749 -0.560 1.736", "H 1.841 2.920 -0.824", "H 1.662 1.435 -1.252"], "intermediate 1": ["N 1.477 1.332 -0.975", "Si -0.148 1.344 -1.654", "N -1.187 -0.145 -1.226", "F 0.404 0.487 -3.028", "N -0.869 2.561 -2.622", "Si -0.835 2.701 -4.348", "F -0.758 2.035 -0.187", "O 2.166 -0.788 0.334", "P 1.236 -1.287 1.475", "O 1.927 -2.608 1.943", "O 1.356 -0.313 2.710", "O -0.192 -1.442 1.043", "O 0.521 -4.003 3.589", "O -1.801 -2.945 2.657", "O 0.004 1.890 2.426", "H 1.843 0.085 -0.206", "H 2.217 1.350 -1.679", "H -1.251 -0.819 -1.996", "H -2.333 -3.541 2.107", "H -1.355 3.305 -2.124", "H -1.563 3.949 -4.694", "H -1.507 1.567 -5.034", "H 0.543 2.801 -4.893", "H 1.660 2.072 -0.296", "H -0.811 -0.660 -0.392", "H -2.144 0.127 -0.975", "H 0.835 0.555 2.613", "H 1.396 -3.182 2.607", "H 0.583 -4.954 3.411", "H -1.301 -2.379 2.018", "H 0.545 2.676 2.604", "H -0.395 -3.737 3.309", "H -0.263 1.968 1.485"], "saddle 2": ["N 1.341 1.377 -0.977", "Si -0.310 1.387 -1.609", "N -1.245 -0.202 -1.299", "F 0.240 0.708 -3.076", "N -1.131 2.649 -2.423", "Si -1.211 2.937 -4.130", "F -0.898 1.888 -0.062", "O 2.103 -0.867 -0.051", "P 1.505 -1.518 1.218", "O 2.137 -2.824 1.552", "O 1.652 -0.541 2.447", "O -0.048 -1.615 0.910", "O 0.780 -4.327 3.392", "O -1.389 -2.821 2.760", "O 0.195 1.615 2.421", "H 1.730 0.113 -0.421", "H 2.053 1.520 -1.695", "H -1.273 -0.817 -2.119", "H -2.095 -3.388 2.414", "H -1.639 3.308 -1.835", "H -1.850 1.821 -4.873", "H 0.123 3.177 -4.737", "H -2.036 4.157 -4.321", "H 1.511 2.044 -0.221", "H -0.831 -0.751 -0.517", "H -2.216 -0.016 -1.022", "H 1.101 0.311 2.411", "H 1.354 -3.815 2.768", "H -0.683 -3.441 3.083", "H -0.619 -2.074 1.623", "H 0.714 2.418 2.582", "H 1.147 -4.155 4.272", "H -0.211 1.742 1.537"], "intermediate 2": ["N 1.571 1.326 -1.344", "Si -0.259 1.450 -1.553", "N -1.281 0.165 -0.710", "F -0.128 0.397 -2.871", "N -0.968 2.693 -2.469", "Si -1.354 2.685 -4.165", "F -0.282 2.324 -0.087", "O 2.445 -0.525 0.439", "P 1.524 -1.326 1.318", "O 2.275 -2.663 1.721", "O 1.321 -0.618 2.736", "O 0.163 -1.626 0.717", "O 0.786 -4.313 3.135", "O -1.496 -3.203 2.140", "O -0.240 1.522 2.577", "H 1.870 0.575 -0.647", "H 2.049 1.106 -2.224", "H -1.824 -0.395 -1.376", "H -1.969 -3.785 1.527", "H -1.204 3.547 -1.964", "H -2.329 1.623 -4.514", "H -0.151 2.501 -5.014", "H -1.956 4.006 -4.470", "H 1.970 2.201 -0.985", "H -0.690 -0.528 -0.155", "H -1.940 0.572 -0.036", "H 0.739 0.199 2.692", "H 1.733 -3.299 2.287", "H -0.112 -3.992 2.860", "H -0.946 -2.607 1.566", "H 0.077 2.259 3.122", "H 0.843 -4.133 4.086", "H -0.234 1.861 1.660"], "saddle 3": ["N 1.484 0.502 -0.290", "Si 0.076 0.831 -1.535", "N -1.099 0.914 -0.050", "F -1.174 1.450 -2.459", "N -0.027 -0.785 -2.109", "Si -1.259 -1.470 -3.108", "F 1.180 1.680 -2.430", "O 0.680 -1.525 1.578", "P -0.509 -2.383 1.243", "O -0.930 -3.282 2.511", "O 0.034 -3.437 0.154", "O -1.764 -1.716 0.781", "O 0.107 3.309 -0.561", "O 0.198 0.735 3.036", "O 1.507 2.708 1.716", "H 1.727 1.323 0.287", "H 1.260 -0.266 0.376", "H -0.711 1.329 0.803", "H -0.187 -3.745 2.933", "H 0.644 -1.461 -1.748", "H -2.623 -1.249 -2.559", "H -1.252 -0.919 -4.489", "H -1.010 -2.931 -3.185", "H 2.340 0.232 -0.785", "H -1.937 1.456 -0.278", "H -1.415 -0.048 0.214", "H -0.660 -3.999 -0.231", "H 0.676 3.780 -1.187", "H 0.381 -0.114 2.561", "H 0.428 0.569 3.962", "H 1.068 2.039 2.303", "H 0.615 3.298 0.283", "H 2.153 3.176 2.263"], "intermediate 3": ["N -0.556 -2.141 1.816", "Si -0.947 -0.298 1.328", "N -1.524 1.486 0.904", "F -0.747 0.169 2.937", "N 0.768 0.016 0.878", "Si 1.966 0.532 2.028", "F -2.582 -0.673 1.584", "O -0.429 0.272 -2.473", "P 0.871 1.069 -2.572", "O 0.972 2.080 -3.659", "O 2.076 0.029 -2.736", "O 1.107 1.793 -1.168", "O -1.244 -0.884 -0.418", "O -2.661 1.741 -1.805", "O 1.849 -2.078 -1.087", "H -1.366 -2.611 2.233", "H -0.270 -2.706 1.011", "H -2.253 1.786 1.558", "H 0.952 1.177 -0.374", "H 1.148 -0.723 0.273", "H 1.622 1.876 2.551", "H 3.266 0.615 1.314", "H 2.147 -0.390 3.182", "H 0.204 -2.201 2.501", "H -1.927 1.591 -0.047", "H -0.769 2.173 0.978", "H 2.010 -0.770 -2.142", "H -0.849 -0.405 -1.269", "H -2.165 -1.125 -0.611", "H -2.613 2.640 -2.164", "H -1.879 1.274 -2.183", "H 1.171 -2.703 -1.390", "H 2.653 -2.610 -0.977"], "saddle 4": ["N -0.960 -1.955 1.750", "Si -1.330 -0.110 1.256", "N -1.889 1.716 0.838", "F -1.129 0.360 2.893", "N 0.383 0.234 0.924", "Si 1.554 0.859 1.995", "F -2.987 -0.442 1.589", "O -0.831 0.312 -2.578", "P 0.089 1.537 -2.800", "O -0.191 2.256 -4.062", "O 1.597 1.084 -2.739", "O -0.131 2.480 -1.521", "O -1.608 -0.595 -0.428", "O 0.732 -3.126 -0.397", "O 2.405 -1.060 -1.426", "H -1.803 -2.524 1.861", "H -0.369 -2.407 1.032", "H -2.896 1.800 0.675", "H 0.678 2.690 -1.024", "H 0.724 -0.007 -0.002", "H 1.225 2.212 2.529", "H 2.841 0.981 1.250", "H 1.825 0.006 3.189", "H -0.450 -2.006 2.636", "H -1.407 2.053 -0.004", "H -1.656 2.363 1.596", "H 1.841 0.284 -2.181", "H -1.115 -0.040 -1.602", "H -2.516 -0.884 -0.595", "H 0.120 -3.340 -1.117", "H 1.278 -2.391 -0.750", "H 3.019 -0.807 -0.716", "H 2.957 -1.530 -2.073"], "intermediate 4": ["N -0.938 -1.879 1.611", "Si -1.176 -0.018 1.155", "N -1.415 1.857 0.781", "F -0.874 0.374 2.781", "N 0.713 0.175 0.814", "Si 1.787 0.803 2.118", "F -2.824 -0.173 1.470", "O -1.135 1.374 -2.588", "P 0.371 1.946 -2.572", "O 0.445 3.103 -3.512", "O 1.256 0.757 -3.192", "O 0.767 2.168 -1.128", "O -1.381 -0.414 -0.534", "O 1.576 -2.624 0.189", "O 0.509 -1.604 -2.117", "H -0.933 -2.020 2.626", "H -1.707 -2.447 1.243", "H -2.340 2.028 0.376", "H 0.824 0.808 -0.015", "H 1.100 -0.733 0.502", "H 1.298 2.131 2.529", "H 3.133 0.922 1.512", "H 1.819 -0.170 3.226", "H -0.069 -2.298 1.246", "H -0.724 2.217 0.097", "H -1.351 2.439 1.621", "H 1.053 -0.138 -2.802", "H -1.293 0.730 -1.849", "H -2.251 -0.799 -0.722", "H 2.543 -2.665 0.233", "H 1.354 -2.413 -0.748", "H -0.239 -1.257 -1.567", "H 0.101 -2.179 -2.783"], "saddle 5": ["N -0.040 -2.709 1.250", "Si 0.821 -1.869 -0.240", "N 1.498 -1.025 -1.803", "F -0.342 -2.533 -1.184", "N -1.649 -0.148 -0.126", "Si -2.658 -0.459 -1.495", "F 2.024 -2.969 -0.225", "O 0.583 1.797 -2.291", "P 0.824 2.705 -0.960", "O 1.389 4.033 -1.339", "O -0.484 2.630 -0.222", "O 1.960 1.918 -0.150", "O 1.231 -0.539 0.631", "O -0.834 2.414 2.418", "O 0.168 -0.026 2.968", "H -0.258 -3.692 1.055", "H 0.530 -2.695 2.104", "H 2.476 -0.739 -1.682", "H 1.247 1.954 -2.984", "H -1.202 0.775 -0.099", "H -3.257 -1.808 -1.350", "H -1.832 -0.397 -2.725", "H -3.781 0.508 -1.677", "H -0.929 -2.255 1.487", "H 1.465 -1.634 -2.627", "H 0.984 -0.160 -2.040", "H -0.183 0.897 2.836", "H 1.687 1.007 0.153", "H -0.663 2.540 1.445", "H -0.380 3.149 2.855", "H -2.063 -0.334 0.789", "H 0.848 -0.379 1.547", "H 0.821 0.044 3.680"], "the products' complex": ["N 4.033 -0.812 2.485", "Si 2.310 -0.064 2.063", "N 0.633 0.793 1.816", "F 1.834 -0.496 3.564", "N -2.033 -1.112 0.007", "Si -3.124 -2.056 -1.097", "F 3.037 1.392 1.938", "O 2.011 0.720 -2.384", "P 0.494 0.578 -1.792", "O -0.386 0.642 -3.021", "O 0.435 -0.787 -1.073", "O 0.284 1.713 -0.790", "O 2.176 -1.071 0.803", "O -2.393 1.678 -0.120", "O -2.914 1.525 -2.853", "H 4.463 -0.384 3.312", "H 4.701 -0.698 1.714", "H 0.498 1.567 2.475", "H -2.298 -0.092 0.067", "H -2.009 -1.478 0.967", "H -4.503 -1.846 -0.617", "H -2.702 -3.465 -0.988", "H -2.904 -1.503 -2.444", "H 3.977 -1.820 2.671", "H 0.512 1.188 0.848", "H -0.149 0.149 1.970", "H -1.030 -1.085 -0.360", "H 1.454 -0.969 0.094", "H 2.689 0.696 -1.689", "H -1.422 1.787 -0.279", "H -2.756 1.712 -1.035", "H -1.970 1.218 -2.950", "H -2.950 2.382 -3.302"]}, "run_times": ["search by a learned potential (OrbMol-v2) plus a model of solvation (33 atoms): 1,090 s on 32 vCPUs (AMD EPYC).", "convergence of saddles, with the descents to their ends, by B3LYP-D4 in C-PCM water, in PySCF, 7 runs (33 atoms): 888 to 3,528 s each on 16 vCPUs (AMD EPYC).", "relaxation of the lowest candidates by B3LYP-D4 in C-PCM water, in PySCF, 8 runs (33 atoms): 92 to 952 s each on 16 vCPUs (AMD EPYC, Intel Xeon).", "vibrations by B3LYP-D4 in C-PCM water, in PySCF, 11 runs (33 atoms): 993 to 1,769 s each on 32 vCPUs (AMD EPYC, Intel Xeon).", "search by a learned potential (OrbMol-v2) plus a model of solvation, 2 runs (14 to 19 atoms): 185 to 689 s each on 16 vCPUs (AMD EPYC, Intel Xeon).", "relaxation of the lowest candidates by B3LYP-D4 in C-PCM water, in PySCF, 4 runs (2 to 14 atoms): 12 to 169 s each on 4 vCPUs (AMD EPYC, Intel Xeon).", "vibrations by B3LYP-D4 in C-PCM water, in PySCF, 2 runs (14 to 19 atoms): 147 to 299 s each on 16 vCPUs (AMD EPYC).", "relaxation of the lowest candidates by B3LYP-D4 in C-PCM water, in PySCF (19 atoms): 320 s on 8 vCPUs (AMD EPYC).", "search by a learned potential (OrbMol-v2) plus a model of solvation, 3 runs (2 to 9 atoms): 11 to 204 s each on 4 vCPUs (AMD EPYC).", "vibrations by B3LYP-D4 in C-PCM water, in PySCF, 3 runs (2 to 9 atoms): 7 to 103 s each on 4 vCPUs (AMD EPYC).", "def2-TZVPD single points in PySCF, in four functionals in SMD water, and in ωB97M-V also in C-PCM and a vacuum, 11 runs (33 atoms): 917 to 1,593 s each on 8 vCPUs (AMD EPYC, Intel Xeon).", "def2-TZVPD single points in PySCF, in four functionals in SMD water, and in ωB97M-V also in C-PCM and a vacuum, 5 runs (2 to 19 atoms): 11 to 360 s each on 4 vCPUs (AMD EPYC)."]}